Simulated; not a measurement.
{"property": "core-level binding energies and their shifts (XPS)", "surface": "bare amorphous HfO₂", "species": "HCl (hydrogen chloride), after a reaction on the surface. It is split into Cl (bonded to the surface's Hf) and H (bonded to the surface's O). Within the adsorbate 1 Cl–H bond opened.", "structure_from": "r²SCAN+rVV10 in our DFT code relaxed it, after a search with a learned potential. That search was for the whole adsorbate and met this product on the way, so other products may lie lower, and the barrier to it wasn't calculated. In that functional it lies at -2.73 eV from the clean slab and the free adsorbate.", "series": ["Core levels of the products of the adsorption of the hydrides of Si, P, S and Cl on bare amorphous HfO₂, changing the element", "Core levels of the products of the adsorption of the hydrogen halides on bare amorphous HfO₂, changing the halogen", "Core levels of the products of the adsorption of HCl on bare HfO₂, changing its form and face", "Core levels of the products of the adsorption of HCl on amorphous HfO₂, changing how the surface is ended"], "slab": "The slab was cut from a glass that the learned potential PET-MAD-S 1.6 quenched from the melt, and that r²SCAN+rVV10 relaxed to zero stress. Its lower part is held, and carries three split water molecules. That potential placed the water, and annealed the slab, and r²SCAN+rVV10 then chose among several forms. Here its cell has 59 O, 28 Hf, 7 H and Cl in all, on 1.19 nm², which makes 0.84 of the added species per nm². This is one patch of 1.2 nm² of one glass, whose sites differ from each other and from other patches'.", "definition": "A binding energy is the energy that takes one electron out of that atom's core shell, with the other electrons relaxed and the nuclei held, as in the main line of an X-ray photoelectron spectrum (XPS). It counts from the clean face's vacuum level, with the substrate's own lines held where they are on the clean face, as spectra are aligned in practice. A measured spectrum counts from the sample's Fermi level, and so lies several eV lower, so it's the distances between the lines here, the substrate's included, that compare with one. A shift is this line less the other, so that a positive one is a higher binding energy. Its initial-state part is the change in the depth of the shell's Kohn–Sham level without a hole, and its final-state part is the rest, which is negative where the hole is better screened. Satellites, multiplets and vibrations are left out.", "method": "Plane-wave PAW DFT in VASP 6.6.1, in r²SCAN, HSE06 and PBEsol, all on that one structure, with a cutoff of 450 eV, real-space projectors, Gaussian smearing of 0.05 eV, the Γ point, and the Coulomb kernel cut off across the vacuum. The PAW files are O, Hf_sv_GW, H and Cl_GW. Each energy is the difference of two self-consistent total energies, with and without the hole (ΔSCF). The hole is spherical and has no spin, and the rest of the core is frozen. The runs have no spin. The electron leaves the slab. Our own classical correction turns the thin slab, with a hole in every cell, into a thick solid with one hole. It treats the hole as a charge in a layered dielectric (after Komsa and Pasquarello, Phys. Rev. Lett. 110, 095505, 2013), whose permittivity is the slab's own answer to a field in r²SCAN. With a hole the bands' fillings are held, with few or no empty bands, so VASP's warnings of too few bands and of their order are expected. The energy is minimised until a step gains under 3 meV, or for at most 16 steps (twice, if those still gain over 30), in PBEsol from the ground state's orbitals, and then in each other functional from the last one's. That aims at the state which grows out of the ground state, though where the hole pulls an empty level down, electrons can drift into it. Charges are Bader's, from critic2, and count the hole's own. They're only a rough guide to a shift, since a hole makes its atom's basin swell, and the border between two atoms of one element moves easily. So a species' gain of Bader electrons overstates what the hole draws from the slab, most of all where its atom is bonded to the surface. A bond here is a distance within about 0.4 Å of the sum of two covalent radii.", "scale": "The calculation gives only differences, so each functional is made to match one measured line of each element, which no shift depends on: Cl 2p3/2 at 207.39 eV in HCl gas (as given by Beach, 1985); Hf 4f7/2 at 14.2 eV from the Fermi level in hafnium (as given by the X-Ray Data Booklet), with HSE06 made to match r²SCAN on HfCl4 gas instead; O 1s at 539.9 eV in H2O gas (as given by Ozaki et al., 2016). ", "known_errors": "Our lab check was on OH, water and small molecules on oxides, half of them on TiO₂. r²SCAN missed 14 measured shifts between two lines of one element in one sample by 0.30 eV on average, or 11% of their mean size (HSE06 by 0.31 eV and PBEsol by 0.29 eV), and by 1.1 at most, and had the right sign in 14 of the 14 of 0.2 eV or more. It missed 4 distances between lines of unlike elements by 0.34 eV on average, or 0.16% (HSE06 by 0.26 eV and PBEsol by 0.53 eV), and by 0.5 at most. That met our own marks. It had no case like this one, with such a species on this sort of substrate, so these values' errors may be larger. A transition metal's own line in a compound is less sure: r²SCAN missed 6 measured shifts of Ti, Cr, Fe and Co between gases by 0.45 eV on average, or 18% (HSE06 by 0.30 eV). The scale of Hf is set in a metallic crystal, and carries over to other materials less well. On such scales r²SCAN's binding energies of gases were off from measurements by -0.1 to +0.1 eV for Sn, -1.2 to -0.3 eV for Ti, -1.1 to -0.3 eV for Cr, +0.3 to +0.4 eV for Fe and +0.2 to +0.9 eV for Co (at most 0.3%), and no other element was tested. A distance between such a line and another element's has that error too, and shifts between like compounds should be surer. On the molecules by which we chose the PAW files, r²SCAN's shifts differed on average from those of all-electron PySCF, whose whole core relaxes, by 0.09 eV for Cl (3%; 7 molecules; 0.03 eV in the final-state part alone), 0.04 eV for Hf (2%; 3 molecules; 0.25 eV in the final-state part alone) and 0.03 eV for O (2%; 8 molecules; 0.05 eV in the final-state part alone). In tests on a few insulators and semiconductors, a line moved by 0.03 eV on average and 0.16 at most with the holes twice as far apart, at the same coverage (21 holes, in PBEsol); by 0.03 eV on average and 0.10 at most with a thicker slab (9 holes, in PBEsol); by 0.01 eV on average and 0.08 at most with a finer k-mesh (15 holes, in PBEsol); by 0.03 eV on average and 0.13 at most with a cutoff of 600 eV and exact projectors (9 holes, in r²SCAN). Between our thin slabs of one compound, the distance of the substrate's own lines from each other varies by up to about 0.4 eV (0.7 in SrTiO₃). No shift of a surface species from a free molecule was checked against measurements, and such a one also has the error of the face's vacuum level. The lines are for this coverage, and include the field of the species in the other cells. In three PBEsol tests outside metals, a quarter of the coverage moved a line by 0.14 to 0.37 eV, or 14 to 27% of the species' change to the vacuum level. A line also depends on its structure: bonds 0.02 Å shorter moved one molecule's Hf 4f by 0.22 eV.", "substrate": {"about": "Its own lines are of a hole on one atom near the clean slab's middle, which is only 5 Å under its outermost atoms, moved by their initial-state shifts to the mean of that element's atoms there.", "binding_energy_eV": {"Hf 4f7/2": {"r²SCAN": 21.77, "HSE06": 21.77, "PBEsol": 21.44}, "O 1s": {"r²SCAN": 535.61, "HSE06": 535.62, "PBEsol": 535.77}}, "standard_deviation_of_those_atoms'_levels_in_r²SCAN_eV": {"Hf": 0.26, "O": 0.36}, "electronic_permittivity_in_the_slab's_middle_in_r²SCAN": 4.4, "change_of_the_vacuum_level_from_the_clean_face's_in_r²SCAN_eV": 0.09}, "lines": [{"line": "Cl 2p3/2", "atom": "Cl1", "which_is": "Cl, bonded to Hf of the surface", "atoms_like_it_with_itself": 1, "bond_lengths_ang": {"surface Hf": [2.39]}, "height_over_the_clean_face's_outermost_heavy_atom_ang": 0.5, "binding_energy_eV": {"r²SCAN": 203.6, "HSE06": 203.61, "PBEsol": 203.65}, "shifts": [{"from": "free HCl's Cl bonded to H", "eV": {"r²SCAN": -3.79, "HSE06": -3.78, "PBEsol": -3.74}, "initial-state_part_in_r²SCAN_eV": -1.26, "final-state_part_in_r²SCAN_eV": -2.53}], "in_r²SCAN": {"bader_charge_without_and_with_the_hole_e": [-0.67, 0.08], "species'_gain_of_bader_electrons_with_the_hole": 0.25, "correction_for_the_hole's_images_already_included_eV": 2.62}}, {"line": "Hf 4f7/2", "atom": "Hf2", "which_is": "surface Hf bonded to 5 O, and to Cl of the species", "atoms_like_it_with_itself": 1, "bond_lengths_ang": {"O": [2.05, 2.05, 2.17, 2.2, 2.22], "species Cl": [2.39]}, "height_over_the_clean_face's_outermost_heavy_atom_ang": -1.7, "binding_energy_eV": {"r²SCAN": 22.08, "HSE06": 22.09, "PBEsol": 21.72}, "shifts": [{"from": "the substrate's own line", "eV": {"r²SCAN": 0.31, "HSE06": 0.31, "PBEsol": 0.28}, "initial-state_part_in_r²SCAN_eV": 0.25, "final-state_part_in_r²SCAN_eV": 0.06}], "in_r²SCAN": {"bader_charge_without_and_with_the_hole_e": [2.6, 2.71], "correction_for_the_hole's_images_already_included_eV": 2.38}}, {"line": "O 1s", "atom": "O3", "which_is": "surface O bonded to H and 2 Hf", "atoms_like_it_with_itself": 1, "bond_lengths_ang": {"H": [0.96], "Hf": [2.17, 2.18]}, "height_over_the_clean_face's_outermost_heavy_atom_ang": -0.5, "binding_energy_eV": {"r²SCAN": 537.23, "HSE06": 537.23, "PBEsol": 537.26}, "shifts": [{"from": "the substrate's own line", "eV": {"r²SCAN": 1.63, "HSE06": 1.61, "PBEsol": 1.48}, "initial-state_part_in_r²SCAN_eV": 0.51, "final-state_part_in_r²SCAN_eV": 1.12}], "in_r²SCAN": {"bader_charge_without_and_with_the_hole_e": [-1.33, -0.81], "correction_for_the_hole's_images_already_included_eV": 2.49}}], "agreement_of_the_functionals": {"shifts_whose_sign_they_agree_on": 3, "shifts_whose_sign_they_disagree_on": 0, "their_mean_span": "0.08 eV, or 4% of the shifts' mean size"}, "clean_face's_top_atoms'_binding_energies_in_r²SCAN_eV": ["O bonded to 3 Hf, 2.7 Å deep: 535.61", "Hf bonded to 5 O, 0.8 Å deep: 21.31", "Hf bonded to 5 O, 1.9 Å deep: 21.94", "O bonded to 2 Hf, 0.5 Å deep: 534.55", "O bonded to 2 Hf, 0.4 Å deep: 535.39", "Hf bonded to 6 O, 1.3 Å deep: 21.36", "Hf bonded to 6 O, 2.1 Å deep: 22.14", "Hf bonded to 7 O, 2.2 Å deep: 22.02", "O bonded to 4 Hf, 2.2 Å deep: 536.06"], "structure": {"about": "In Å, with z along the outward normal. The atoms with lines are numbered, and the rest of the species and the slab's nearest atoms follow.", "cell_ang": [[11.045, 0.0, 0.0], [-0.301, 10.819, 0.0], [0.0, 0.0, 22.0]], "atoms": ["Cl1 0.00 0.00 0.00", "Hf2 -0.86 -0.30 -2.20", "O3 0.17 3.55 -0.99", "H -0.25 3.26 -0.17", "O 0.10 1.03 -3.42", "O 0.46 -1.83 -2.54", "Hf -0.68 2.99 -2.91", "O -1.93 1.55 -1.86", "Hf 1.73 4.98 -1.49", "O -2.00 -2.15 -1.85", "O -2.47 -0.25 -3.72", "O 1.19 3.95 -3.14", "O -1.41 -5.85 -2.57", "O 3.38 3.99 -1.03", "Hf -3.61 -1.93 -3.07", "O 1.21 6.68 -0.58", "Hf -3.73 1.46 -2.88", "Hf -1.02 -3.81 -2.67", "O -4.42 -0.30 -2.01", "O -0.93 -3.01 -4.54"]}, "run_times": ["the ground state of a slab in VASP, in PBEsol and then r²SCAN and then HSE06, with its answer to a field (95 atoms): 1,463 s on 16 vCPUs (AMD EPYC).", "a core hole of a slab in VASP, in PBEsol and then r²SCAN and then HSE06, 3 runs (95 atoms): 719 to 1,472 s each on 16 vCPUs (AMD EPYC, Intel Xeon)."]}